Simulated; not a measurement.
{"formula": "Mg2FeO4", "space_group": "Cmmm", "property": "shifts of the vibrations at Γ with pressure", "method": {"name": "harmonic modes at Γ, from force constants by displacements in r²SCAN+U, in cells with 2% less and more volume, with the shape and atoms relaxed, in the same magnetic order", "program": "The DFT code, with our own scripts for the modes and their slopes", "known_error": "We haven't tested a magnet's slopes against measurement, but in 14 insulators without moments, half of 62 measured slopes, all under 10 cm⁻¹ per GPa, were met within 0.4."}, "notes": ["A Grüneisen parameter is −d ln ν/d ln V, and a slope is that times the frequency over the bulk modulus, both at zero pressure and 0 K.", "Polar modes are taken at their transverse frequencies.", "In our tests, two codes' Grüneisen parameters differed by up to 0.15 for lines above 170 cm⁻¹, and mostly by up to 0.4 for those from 90 to 150, and none under 90 was compared.", "The remaining notes are on the crystal's structure and ground state.", "In our tests on oxides, the gap in r²SCAN with a U missed measured ones by 0.5 eV on average, and was about as often too wide as too narrow.", "r²SCAN+U can choose the wrong magnetic order, or give one to a crystal that really has none."], "structure": {"cell": {"a": 5.966, "b": 8.188, "c": 2.919}, "sites": [["Mg", "4e", 0.25, 0.25, 0], ["Fe", "2c", 0.5, 0, 0.5], ["O", "4g", 0.2914, 0, 0], ["O", "4j", 0, 0.2725, 0.5]], "relaxed_in": "r²SCAN+U (U = 2.5 eV on Fe)", "starting_structure": "a calculated one from the Alexandria database"}, "values": {"highest_mode_slope_cm-1_per_GPa": 3.1, "highest_mode_gruneisen_parameter": 0.65, "least_gruneisen_parameter_of_modes_from_50_cm-1": 0.46, "modes": [{"frequency_cm-1": 194, "symmetry": "B3u", "allowed_in": "infrared", "gruneisen_parameter": 0.58, "slope_cm-1_per_GPa": 0.8, "kinetic_energy_and_motion": "Mg 67%, Fe 23%"}, {"frequency_cm-1": 266, "symmetry": "B1u", "allowed_in": "infrared", "gruneisen_parameter": 0.81, "slope_cm-1_per_GPa": 1.6, "kinetic_energy_and_motion": "Mg 52%, Fe 34%"}, {"frequency_cm-1": 267, "symmetry": "Au", "allowed_in": "neither Raman nor infrared", "gruneisen_parameter": 2.43, "slope_cm-1_per_GPa": 4.9, "kinetic_energy_and_motion": "Mg 100%"}, {"frequency_cm-1": 310, "symmetry": "B2u", "allowed_in": "infrared", "gruneisen_parameter": 1.43, "slope_cm-1_per_GPa": 3.3, "kinetic_energy_and_motion": "Mg 74%, Fe 26%"}, {"frequency_cm-1": 382, "symmetry": "B3u", "allowed_in": "infrared", "gruneisen_parameter": 1.37, "slope_cm-1_per_GPa": 3.9, "kinetic_energy_and_motion": "Mg 78%, O 18%"}, {"frequency_cm-1": 391, "symmetry": "B1g", "allowed_in": "Raman", "gruneisen_parameter": 2.22, "slope_cm-1_per_GPa": 6.5, "kinetic_energy_and_motion": "O 100%"}, {"frequency_cm-1": 402, "symmetry": "B3g", "allowed_in": "Raman", "gruneisen_parameter": 1.7, "slope_cm-1_per_GPa": 5.1, "kinetic_energy_and_motion": "O 100%"}, {"frequency_cm-1": 452, "symmetry": "B2u", "allowed_in": "infrared", "gruneisen_parameter": 1.38, "slope_cm-1_per_GPa": 4.7, "kinetic_energy_and_motion": "Mg 74%, O 23%"}, {"frequency_cm-1": 456, "symmetry": "B1u", "allowed_in": "infrared", "gruneisen_parameter": 1.75, "slope_cm-1_per_GPa": 6.0, "kinetic_energy_and_motion": "O 65%, Fe 18%, Mg 17%"}, {"frequency_cm-1": 460, "symmetry": "B3u", "allowed_in": "infrared", "gruneisen_parameter": 2.14, "slope_cm-1_per_GPa": 7.4, "kinetic_energy_and_motion": "O 77%, Mg 21%"}, {"frequency_cm-1": 465, "symmetry": "B2g", "allowed_in": "Raman", "gruneisen_parameter": 0.92, "slope_cm-1_per_GPa": 3.2, "kinetic_energy_and_motion": "O 100%; stretches Fe–O"}, {"frequency_cm-1": 490, "symmetry": "Ag", "allowed_in": "Raman", "gruneisen_parameter": 0.46, "slope_cm-1_per_GPa": 1.7, "kinetic_energy_and_motion": "O 100%; stretches Fe–O"}, {"frequency_cm-1": 503, "symmetry": "B1u", "allowed_in": "infrared", "gruneisen_parameter": 1.22, "slope_cm-1_per_GPa": 4.6, "kinetic_energy_and_motion": "O 82%; stretches Fe–O"}, {"frequency_cm-1": 574, "symmetry": "B2u", "allowed_in": "infrared", "gruneisen_parameter": 1.14, "slope_cm-1_per_GPa": 4.9, "kinetic_energy_and_motion": "O 80%"}, {"frequency_cm-1": 585, "symmetry": "B1g", "allowed_in": "Raman", "gruneisen_parameter": 1.09, "slope_cm-1_per_GPa": 4.8, "kinetic_energy_and_motion": "O 100%"}, {"frequency_cm-1": 613, "symmetry": "Ag", "allowed_in": "Raman", "gruneisen_parameter": 0.54, "slope_cm-1_per_GPa": 2.5, "kinetic_energy_and_motion": "O 100%; stretches Fe–O"}, {"frequency_cm-1": 618, "symmetry": "B3u", "allowed_in": "infrared", "gruneisen_parameter": 0.56, "slope_cm-1_per_GPa": 2.6, "kinetic_energy_and_motion": "O 57%, Fe 39%; stretches Fe–O"}, {"frequency_cm-1": 628, "symmetry": "B2u", "allowed_in": "infrared", "gruneisen_parameter": 0.65, "slope_cm-1_per_GPa": 3.1, "kinetic_energy_and_motion": "O 58%, Fe 26%, Mg 16%; stretches Fe–O"}], "bulk_modulus_GPa": 133, "percent_change_of_axes_for_1_percent_of_volume": {"a": 0.45, "b": 0.28, "c": 0.27}}, "ground_state": {"method": "r²SCAN+U", "program": "dft", "energy_above_hull_meV_per_atom": 65, "magnetic_order": "antiferromagnetic"}, "notes_on_the_results": {"notes": ["A separate calculation of its harmonic spectrum, by frozen waves, found no imaginary mode at its own wavevectors."]}, "run_times": {"this_property": ["r²SCAN+U relaxation in a fixed cell, 6 runs (14 atoms, 300 k-points, spin-polarised): from 11 s (1 step) to 21 s (4 steps) on 16 vCPUs (AMD EPYC), summing to 90 s.", "r²SCAN+U finite-difference Γ-point phonons with their ground state, 3 runs (14 atoms, 128 k-points, spin-polarised): 1.9 to 4.6 min each on 16 vCPUs, summing to 9.4 min.", "Together these used 2.9 vCPU-hours."]}}